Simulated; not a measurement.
{"material": "Pm-3m LaCd(110) on P6/mmm BaAg₅(11-21)", "family": "joints between two conductors", "design": {"substrate": "BaAg5", "film": "LaCd", "fit": 1}, "method": "One abrupt interface between two stoichiometric slabs in vacuum, at 0 K, with the film strained to the substrate. Indices are on the axes of each space group's standard setting. Each crystal was relaxed beforehand in r²SCAN+rVV10 in VASP. The learned potential PET-MAD ranked its faces and endings, and with D3 chose the arrangement, and but for magnetic metals and some other magnets set the film's thinning and inner displacements and each slab's far face, which DFT holds as they are. r²SCAN+rVV10 in our DFT code (PAW, 480 eV, dipole correction) relaxed up to 6 Å on each side of the interface, and the same atoms of each slab alone, for up to three pairs of endings. The values are those of the pair with the highest work of separation less the cost of its two cuts, which is the potential's less what the bare slabs gain in DFT.", "check_against_measurements": {"summary": "The works were compared with published values for 30 pairs. The 6 pairs of solid elements, whose values rest on estimated surface energies, were 0.27 J/m² off (root mean square), but the 24 of a metal on a carbide, nitride or boride, mostly measured as liquid drops and then raised by 28% (the median by which the solid metals' calculated surface energies exceed their liquids' measured surface tensions), were 1.3 J/m² too high on average, and their differences hardly beat predicting none (1.15 against 1.26 J/m²). The work functions of 41 faces, nearly all of elements, were 0.31 eV off, and 0.11 eV too low on average. Works between other compounds, and the distance, are unchecked. About a fifth of the library was added after this comparison: most of its magnets, ordered alloys and semimetals, every crystal of over 24 atoms, and those with Pr, Nd or a noble gas.", "properties": {"work of separation": {"bar": "missed, with an error in a change of 1.18 J/m², against a bar of 0.45 and 1.44 for predicting no change", "least_change_taken_as_resolved": "1.45 J/m²"}, "contact potential": {"bar": "missed, with an error in a change of 0.41 eV, against a bar of 0.30 and 0.82 for predicting no change", "least_change_taken_as_resolved": "0.45 eV"}}}, "warnings": ["Nothing tests how far the two crystals would react in time, or whether this interface could be grown. Other faces, endings or oxygen contents can give very different values."], "substrate": {"formula": "BaAg5", "space_group": "P6/mmm", "lattice_lengths_A": [5.825, 5.825, 4.541], "face": "(11-21)", "cells_in_the_ending": 1, "outer_planes_before_relaxing": "BaAg₄, Ag at 1.2 Å, BaAg₄ at 2.5 Å", "on_the_relaxed_bare_face": "each element's outermost atom lies at a depth of 0.0 Å for Ba and 0.1 Å for Ag", "bare_work_function_eV": 3.33}, "film": {"formula": "LaCd", "space_group": "Pm-3m", "lattice_lengths_A": [3.905, 3.905, 3.905], "face": "(110)", "cells_in_the_ending": 1, "outer_planes_before_relaxing": "LaCd, LaCd at 2.8 Å", "on_the_relaxed_bare_face": "each element's outermost atom lies at a depth of 0.0 Å for La and 0.3 Å for Cd", "note": "The lattice lengths are the unstrained crystal's, and the bare levels the strained film's.", "bare_work_function_eV": 3.19}, "fit": "8 cells of LaCd(110) on 3 of BaAg₅(11-21), with [1-10] along [11-2-6], in 163.3 Å² and 170 atoms; the film is strained by −2.3% and −3.1% in the plane and +3.0% along its normal", "values": {"work_of_separation_J_per_m2": 1.62, "shortest_distance_across_A": 2.79, "contact_potential_eV": -0.15}, "standard_errors": {"work_of_separation_J_per_m2": 0.03, "shortest_distance_across_A": 0.01}, "definitions": {"work_of_separation_J_per_m2": "The energy to part the interface into two relaxed slabs, with the film still strained.", "shortest_distance_across_A": "The shortest distance between an atom of the substrate and one of the film.", "contact_potential_eV": "The film's work function less the substrate's, on the bare faces that join.", "standard_errors": "Rough allowances for tied endings, a field in a slab, charge in r²SCAN's bands or a semimetal's gap on the k-mesh. They aren't statistical, and leave out the method's own error."}, "search": ["the learned potential PET-MAD, with D3's dispersion, relaxed 32 placings of 2 pairs of endings, and has a work of separation of 1.70 J/m² for this one", "BaAg₅ ends, before relaxing and in one cell of its face, in BaAg₄, Ag at 1.2 Å, BaAg₄ at 2.5 Å", "LaCd ends, before relaxing and in one cell of its face, in LaCd, LaCd at 2.8 Å"], "other_endings": ["in the same DFT with BaAg₅ ending in Ag, BaAg₄ at 1.2 Å, Ag at 2.5 Å, which ranks 0.06 J/m² behind: contact potential −0.15 eV and work of separation 1.55 J/m², with a bare work function of 3.33 eV for BaAg₅ and Cd–Ag nearest across (its joined cell's furthest atom, of Ag, moved 0.58 Å)", "another pair of endings ties with the first, in this ranking or in the potential's alone, so its values could have come first"], "bonding": "shortest distance across 2.79 Å (Cd–Ag, the film's atom first); contacts within 1.17 times their covalent radii and 0.7 Å of both atoms' shortest: Cd–Ag 4.9 per nm² at 2.79–3.23 Å, La–Ag 13.5 per nm² at 2.96–3.64 Å, Cd–Ba 1.8 per nm² at 3.43–3.46 Å", "structure": {"cell_A": [[-7.88, 7.369, 0.0], [-6.397, -14.738, 0.0], [0.0, 0.0, 38.4]], "symbols": "Ag Ba Ag Ag Ag Ag Ag Ba Ag Ag Ag Ag Ag Ba Ag Ag Ag Ag Ag Ba Ag Ag Ag Ag Ag Ba Ag Ag Ag Ag Ag Ba Ag Ag Ag Ag Ag Ba Ag Ag Ag Ag Ag Ba Ag Ag Ag Ag Ag Ba Ag Ag Ag Ag Ag Ba Ag Ag Ag Ag Ag Ba Ag Ag Ag Ag Ag Ba Ag Ag Ag Ag Ag Ba Ag Ag Ag Ag Ag Ba Ag Ag Ag Ag Ag Ba Ag Ag Ag Ag La Cd La Cd La Cd La Cd La Cd La Cd La Cd La Cd La Cd La Cd La Cd La Cd La Cd La Cd La Cd La Cd La Cd La Cd La Cd La Cd La Cd La Cd La Cd La Cd La Cd La Cd La Cd La Cd La Cd La Cd La Cd La Cd La Cd La Cd La Cd La Cd La Cd La Cd La Cd La Cd", "substrate_atoms": 90, "positions_from_the_learned_potential_A": [[-6.49, -0.84, 6.84], [-3.99, -3.18, 7.43], [-6.37, -5.62, 7.72], [-1.71, -0.64, 7.72], [-3.8, -6.86, 7.77], [-8.18, 4.25, 7.77], [-9.42, 1.9, 8.88], [-6.85, -0.5, 10.16], [-1.83, -2.98, 10.14], [-4.04, -5.34, 10.14], [-6.61, -4.19, 10.16], [-3.15, -0.49, 10.16], [-4.36, -2.84, 11.35], [-9.68, 2.15, 12.58], [-4.59, -0.31, 12.58], [-6.89, -2.76, 12.58], [-2.05, -1.54, 12.58], [-5.5, -5.22, 12.58], [-7.15, -0.24, 13.76], [-4.55, -2.66, 15.04], [-7.04, -5.08, 15.01], [-2.35, -0.08, 14.93], [-4.41, -6.21, 15.08], [-8.85, 4.81, 15.01], [-9.96, 2.48, 16.24], [-6.75, -7.49, 17.35], [-2.34, -2.45, 17.68], [-4.41, -4.73, 17.87], [-6.87, -3.44, 17.24], [-10.92, 0.12, 17.38], [-6.98, 6.53, 6.84], [-4.49, 4.19, 7.43], [-6.86, 1.75, 7.72], [-8.6, -8.01, 7.72], [-4.3, 0.51, 7.77], [-7.19, -10.49, 7.77], [-2.03, 1.9, 8.88], [-7.35, 6.87, 10.16], [-8.72, -10.35, 10.14], [-4.54, 2.03, 10.14], [-7.11, 3.18, 10.16], [-10.04, -7.86, 10.16], [-4.85, 4.53, 11.35], [-8.69, -12.59, 12.58], [-11.49, -7.68, 12.58], [-7.39, 4.6, 12.58], [-8.94, -8.91, 12.58], [-5.99, 2.15, 12.58], [-14.02, -7.59, 13.76], [-11.43, -10.02, 15.04], [-7.46, 2.36, 14.93], [-9.18, -7.37, 15.01], [-4.9, 1.14, 15.01], [-7.89, -9.92, 15.09], [-2.65, 2.4, 16.24], [-7.32, -0.02, 17.22], [-9.35, -10.01, 17.87], [-5.1, 2.49, 17.68], [-7.6, 3.74, 17.34], [-3.76, -0.04, 17.34], [-5.99, -8.21, 6.84], [-11.38, -3.18, 7.43], [-5.87, -12.99, 7.72], [-9.09, -0.64, 7.72], [-11.19, -6.86, 7.77], [-7.69, -3.12, 7.77], [-8.92, -5.47, 8.88], [-6.36, -7.87, 10.16], [-9.22, -2.98, 10.14], [-11.43, -5.34, 10.14], [-6.12, -11.56, 10.16], [-10.54, -0.49, 10.16], [-11.74, -2.84, 11.35], [-9.19, -5.22, 12.58], [-4.1, -7.68, 12.58], [-6.4, -10.13, 12.58], [-9.44, -1.54, 12.58], [-12.88, -5.22, 12.58], [-6.63, -7.61, 13.81], [-11.91, -2.68, 15.23], [-6.49, -12.39, 14.9], [-9.74, -0.07, 14.91], [-11.75, -6.17, 15.07], [-8.42, -2.6, 15.07], [-9.38, -5.05, 16.79], [-7.86, 7.3, 17.22], [-9.64, -2.42, 17.95], [-12.02, -4.96, 17.94], [-6.75, -11.22, 17.37], [-10.81, -7.65, 17.24], [-6.29, 5.02, 31.56], [-1.67, -1.89, 31.25], [-0.4, -0.51, 28.53], [-7.6, 3.65, 28.84], [-6.31, 5.03, 25.82], [-1.69, -1.88, 25.82], [-0.4, -0.52, 23.04], [-7.62, 3.63, 22.49], [-5.91, 4.89, 19.72], [-1.43, -1.63, 20.27], [-2.35, 1.33, 31.56], [-5.61, 1.79, 31.25], [-4.34, 3.18, 28.53], [-3.66, -0.03, 28.84], [-2.37, 1.35, 25.82], [-5.63, 1.81, 25.82], [-4.42, 3.11, 23.04], [-3.64, -0.02, 22.48], [-2.56, 1.67, 19.67], [-5.87, 1.53, 20.27], [-8.87, 2.25, 31.56], [-4.26, -4.65, 31.25], [-2.98, -3.27, 28.53], [-10.18, 0.89, 28.84], [-8.89, 2.27, 25.82], [-4.27, -4.64, 25.82], [-2.93, -3.18, 23.04], [-10.1, 0.98, 22.74], [-9.23, 2.43, 19.66], [-4.43, -4.91, 20.65], [-4.93, -1.43, 31.56], [-8.2, -0.97, 31.25], [-6.92, 0.42, 28.53], [-6.24, -2.8, 28.84], [-4.95, -1.41, 25.82], [-8.21, -0.95, 25.82], [-6.9, 0.42, 23.05], [-6.22, -2.77, 22.73], [-4.8, -1.81, 19.71], [-8.12, -0.91, 20.43], [-3.58, -7.88, 31.56], [-6.84, -7.42, 31.25], [-5.57, -6.03, 28.53], [-4.88, -9.25, 28.84], [-3.6, -7.86, 25.82], [-6.86, -7.4, 25.82], [-5.55, -6.0, 23.3], [-4.95, -9.21, 22.95], [-3.54, -8.01, 20.21], [-6.84, -7.42, 20.75], [-7.52, -4.19, 31.56], [-10.78, -3.73, 31.25], [-9.51, -2.35, 28.53], [-8.82, -5.56, 28.84], [-7.54, -4.18, 25.82], [-10.8, -3.72, 25.82], [-9.53, -2.36, 23.11], [-8.79, -5.58, 22.77], [-7.53, -4.2, 20.0], [-10.71, -3.81, 20.33], [-6.16, -10.64, 31.56], [-9.43, -10.18, 31.25], [-8.15, -8.8, 28.53], [-7.47, -12.01, 28.84], [-6.18, -10.63, 25.82], [-9.44, -10.17, 25.82], [-8.2, -8.79, 23.3], [-7.56, -12.09, 22.75], [-6.04, -10.68, 20.21], [-9.19, -10.0, 20.66], [-10.1, -6.96, 31.56], [-13.37, -6.5, 31.25], [-12.09, -5.11, 28.53], [-11.41, -8.32, 28.84], [-10.12, -6.94, 25.82], [-13.38, -6.48, 25.82], [-12.07, -5.09, 23.11], [-11.44, -8.37, 22.73], [-10.1, -6.95, 20.0], [-13.42, -6.58, 20.43]], "relaxed_positions_A": [[-6.49, -0.84, 6.84], [-3.99, -3.18, 7.43], [-6.37, -5.62, 7.72], [-1.71, -0.64, 7.72], [-3.8, -6.86, 7.77], [-8.18, 4.25, 7.77], [-9.42, 1.9, 8.88], [-6.85, -0.5, 10.16], [-1.83, -2.98, 10.14], [-4.04, -5.34, 10.14], [-6.61, -4.19, 10.16], [-3.15, -0.49, 10.16], [-4.36, -2.84, 11.35], [-9.68, 2.15, 12.58], [-4.59, -0.31, 12.58], [-6.89, -2.76, 12.58], [-2.05, -1.54, 12.58], [-5.5, -5.22, 12.58], [-7.15, -0.24, 13.76], [-4.54, -2.67, 15.04], [-7.03, -5.09, 15.03], [-2.33, -0.1, 14.94], [-4.4, -6.21, 15.07], [-8.83, 4.79, 15.0], [-9.95, 2.46, 16.21], [-6.73, -7.51, 17.38], [-2.29, -2.47, 17.67], [-4.41, -4.74, 17.81], [-6.89, -3.46, 17.26], [-10.87, 0.13, 17.4], [-6.98, 6.53, 6.84], [-4.49, 4.19, 7.43], [-6.86, 1.75, 7.72], [-8.6, -8.01, 7.72], [-4.3, 0.51, 7.77], [-7.19, -10.49, 7.77], [-2.03, 1.9, 8.88], [-7.35, 6.87, 10.16], [-8.72, -10.35, 10.14], [-4.54, 2.03, 10.14], [-7.11, 3.18, 10.16], [-10.04, -7.86, 10.16], [-4.85, 4.53, 11.35], [-8.69, -12.59, 12.58], [-11.49, -7.68, 12.58], [-7.39, 4.6, 12.58], [-8.94, -8.91, 12.58], [-5.99, 2.15, 12.58], [-14.02, -7.59, 13.76], [-11.42, -10.02, 15.04], [-7.44, 2.34, 14.93], [-9.16, -7.38, 15.03], [-4.88, 1.13, 15.0], [-7.87, -9.92, 15.08], [-2.62, 2.39, 16.21], [-7.28, -0.05, 17.21], [-9.33, -10.02, 17.82], [-5.07, 2.45, 17.67], [-7.6, 3.71, 17.34], [-3.71, -0.03, 17.34], [-5.99, -8.21, 6.84], [-11.38, -3.18, 7.43], [-5.87, -12.99, 7.72], [-9.09, -0.64, 7.72], [-11.19, -6.86, 7.77], [-7.69, -3.12, 7.77], [-8.92, -5.47, 8.88], [-6.36, -7.87, 10.16], [-9.22, -2.98, 10.14], [-11.43, -5.34, 10.14], [-6.12, -11.56, 10.16], [-10.54, -0.49, 10.16], [-11.74, -2.84, 11.35], [-9.19, -5.22, 12.58], [-4.1, -7.68, 12.58], [-6.4, -10.13, 12.58], [-9.44, -1.54, 12.58], [-12.88, -5.22, 12.58], [-6.63, -7.61, 13.81], [-11.9, -2.69, 15.29], [-6.46, -12.39, 14.91], [-9.73, -0.09, 14.92], [-11.74, -6.18, 15.07], [-8.4, -2.61, 15.07], [-9.4, -5.02, 16.74], [-7.82, 7.27, 17.21], [-9.58, -2.41, 17.99], [-12.02, -5.02, 18.0], [-6.76, -11.27, 17.4], [-10.79, -7.63, 17.26], [-6.25, 4.98, 31.61], [-1.64, -1.93, 31.3], [-0.36, -0.54, 28.58], [-7.56, 3.62, 28.89], [-6.27, 5.0, 25.87], [-1.65, -1.91, 25.87], [-0.38, -0.56, 23.06], [-7.62, 3.59, 22.45], [-5.9, 4.9, 19.7], [-1.39, -1.68, 20.26], [-2.31, 1.3, 31.61], [-5.58, 1.76, 31.3], [-4.3, 3.14, 28.58], [-3.62, -0.07, 28.89], [-2.33, 1.31, 25.87], [-5.59, 1.77, 25.87], [-4.4, 3.12, 23.06], [-3.6, -0.02, 22.45], [-2.47, 1.61, 19.7], [-5.81, 1.5, 20.25], [-8.84, 2.22, 31.61], [-4.22, -4.69, 31.3], [-2.95, -3.3, 28.58], [-10.14, 0.85, 28.89], [-8.85, 2.24, 25.87], [-4.24, -4.67, 25.87], [-2.93, -3.2, 23.06], [-10.06, 0.95, 22.78], [-9.17, 2.35, 19.69], [-4.38, -4.91, 20.6], [-4.9, -1.47, 31.61], [-8.16, -1.01, 31.3], [-6.89, 0.38, 28.58], [-6.2, -2.83, 28.89], [-4.91, -1.45, 25.87], [-8.18, -0.99, 25.87], [-6.84, 0.41, 23.06], [-6.24, -2.8, 22.76], [-4.79, -1.81, 19.7], [-8.09, -0.94, 20.45], [-3.54, -7.91, 31.61], [-6.8, -7.45, 31.3], [-5.53, -6.07, 28.58], [-4.85, -9.28, 28.89], [-3.56, -7.9, 25.87], [-6.82, -7.44, 25.87], [-5.49, -5.98, 23.31], [-4.97, -9.19, 23.05], [-3.54, -8.03, 20.26], [-6.82, -7.43, 20.8], [-7.48, -4.23, 31.61], [-10.74, -3.77, 31.3], [-9.47, -2.38, 28.58], [-8.79, -5.6, 28.89], [-7.5, -4.21, 25.87], [-10.76, -3.75, 25.87], [-9.54, -2.4, 23.1], [-8.72, -5.63, 22.85], [-7.51, -4.24, 20.05], [-10.69, -3.82, 20.28], [-6.12, -10.68, 31.61], [-9.39, -10.22, 31.3], [-8.12, -8.83, 28.58], [-7.43, -12.04, 28.89], [-6.14, -10.66, 25.87], [-9.4, -10.2, 25.87], [-8.2, -8.84, 23.31], [-7.51, -12.11, 22.78], [-6.01, -10.65, 20.25], [-9.19, -10.05, 20.61], [-10.06, -6.99, 31.61], [-13.33, -6.53, 31.3], [-12.06, -5.15, 28.58], [-11.37, -8.36, 28.89], [-10.08, -6.98, 25.87], [-13.34, -6.52, 25.87], [-12.01, -5.08, 23.1], [-11.43, -8.35, 22.75], [-10.05, -6.97, 20.06], [-13.39, -6.6, 20.45]], "largest_force_eV_per_A": 0.022}, "run_times": ["structure search with the learned potential PET-MAD and D3 (170 atoms): 247 s on 16 vCPUs (AMD EPYC).", "r²SCAN+rVV10 relaxation of a slab in our DFT code, 5 runs (80 to 170 atoms): 172 to 1,080 s each on 16 vCPUs (AMD EPYC, Intel Xeon).", "r²SCAN+rVV10 single point of a slab in our DFT code, 2 runs (170 atoms): 385 to 690 s each on 60 vCPUs (Intel Xeon).", "r²SCAN+rVV10 single point of a slab in our DFT code, 3 runs (80 to 90 atoms): 163 to 377 s each on 16 vCPUs (Intel Xeon)."]}